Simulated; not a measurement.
{"formula": "Y2Sc4S9", "space_group": "P-3c1", "property": "band gap", "method": {"name": "HSE06, without phonons or spin–orbit coupling, but for the values that name the coupling", "program": "dft", "known_error": "In our tests on 150 semiconductors to which it gave 1 to 4 eV, HSE06 missed the measured gap by 0.3 eV on average, and was up to about 1 eV too narrow in ionic ones."}, "notes": ["HSE06's band edges were sought on its k-mesh, at points where the ground state's bands lie at or near their edges, and where its own levels pointed to a narrower gap. So a place that symmetry doesn't fix is usually taken from those bands, and is only rough.", "Coordinates of k are in the reciprocal axes of the conventional cell."], "values": {"band_gap_eV": 2.86, "gap_type": "indirect", "valence_top_at": "Γ", "conduction_bottom_at": "near k = (0.31, 0.31, 0)", "least_direct_gap_eV": 3.07, "least_direct_gap_at": "Γ", "band_gap_with_spin_orbit_eV": 2.85}, "structure": {"cell": {"a": 6.603, "c": 17.906}, "sites": [["Y", "4c", 0, 0, 0.1485], ["Sc", "4d", "1/3", "2/3", 0.0118], ["Sc", "4d", "1/3", "2/3", 0.3191], ["S", "6f", 0.318, 0, 0.25], ["S", "12g", 0.0241, 0.3773, 0.9172]], "relaxed_in": "r²SCAN", "starting_structure": "a calculated one from the Alexandria database"}, "ground_state": {"method": "r²SCAN", "program": "dft", "energy_above_hull_meV_per_atom": 52, "band_gap_eV": 2.18, "magnetic_order": "none"}, "notes_on_the_results": {"notes": ["The gap with spin–orbit coupling is HSE06's, less the 0.01 eV that the coupling takes from the gap in r²SCAN on this structure."]}, "run_times": {"this_property": ["HSE06 single point with band energies (30 atoms, 36 k-points, bands at 4 k-points): 57 s on 32 vCPUs (AMD EPYC).", "r²SCAN+SOC single point with band energies (30 atoms, 36 k-points, with a search for the band edges over many further k-points): 31 s on 16 vCPUs (AMD EPYC).", "Together these used 39 vCPU-minutes.", "Of these, the runs added for a study of the band edges with spin–orbit coupling (methods run: r²SCAN+SOC) used 8.3 vCPU-minutes.", "A calculation may also rest on runs that weren't added for it."]}}